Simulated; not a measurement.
{"formula": "Cr3FePd12", "space_group": "P4/mmm", "property": "relaxed structure and formation energy", "method": {"name": "r²SCAN", "program": "dft", "known_error": "On magnetic metals in our tests, it missed measured formation enthalpies by 0.08 eV per atom and volumes by 2% on average. Its competing phases and elements may have used any of our builds. Put on one zero, their energies agreed within 0.13 meV per atom in nine of ten, but about one magnetic run in fifty ended in another state."}, "notes": ["A learned potential took the relaxation's first steps, and DFT finished it. No distortion of lower symmetry was looked for, except any that an order of spins or orbitals brings, so the crystal may be unstable against one.", "The hull is built from a list of measured and predicted phases of these elements, in the same method. Most of those were relaxed by a learned potential and then loosely by DFT, which in a few left the potential's cell as it was.", "In our tests the cohesive energies of 22 transition metals missed by 0.4 eV per atom on average, and a compound carries its elements' errors in proportion.", "The states at the Fermi level are averaged over about 0.1 eV.", "A label such as Cr1 counts that element's sites, in the structure's order.", "Our list of phases has no other structure of this formula, so none was compared.", "r²SCAN puts the magnetic metals Cr, Fe and Co too low in energy beside many of their compounds, so one that has been made can seem unstable, most of all where that element is among its competing phases. In our tests, the formation energies of CoSb, Co₂P, Zr₂Co, HfCo₂, FeGe, FeSi and Cr₃Si lay about 0.1 to 0.2 eV per atom above measured ones, but those of Pt's alloys with Cr or Fe (CrPt₃, FePt, FePt₃ and Fe₃Pt) lay about as far below.", "r²SCAN can give a metal moments that are too large, or that the real one lacks, and can choose the wrong order."], "structure": {"cell": {"a": 3.89, "c": 15.512}, "sites": [["Cr", "1a", 0, 0, 0], ["Cr", "2g", 0, 0, 0.2515], ["Fe", "1b", 0, 0, 0.5], ["Pd", "1c", 0.5, 0.5, 0], ["Pd", "1d", 0.5, 0.5, 0.5], ["Pd", "2h", 0.5, 0.5, 0.2518], ["Pd", "4i", 0, 0.5, 0.1256], ["Pd", "4i", 0, 0.5, 0.378]], "relaxed_in": "r²SCAN", "before_relaxation": {"source": "a calculated one from the Alexandria database", "space_group": "P4/mmm", "cell": {"a": 3.906, "c": 15.559}, "sites": [["Cr", "1a", 0, 0, 0], ["Cr", "2g", 0, 0, 0.249], ["Fe", "1b", 0, 0, 0.5], ["Pd", "1c", 0.5, 0.5, 0], ["Pd", "1d", 0.5, 0.5, 0.5], ["Pd", "2h", 0.5, 0.5, 0.2507], ["Pd", "4i", 0, 0.5, 0.1254], ["Pd", "4i", 0, 0.5, 0.3762]]}}, "values": {"formation_energy_eV_per_atom": -0.153, "energy_above_hull_meV_per_atom": 7, "cohesive_energy_eV_per_atom": 4.17, "band_gap_eV": 0.0, "states_at_fermi_level_per_eV_per_atom": 1.19, "unenhanced_sommerfeld_coefficient_mJ_per_K2_per_mol_of_atoms": 2.8, "density_g_per_cm3": 10.53, "volume_Å3_per_atom": 14.67, "magnetic_order": "antiferromagnetic", "kind_of_order_is_decided_in_this_method": true, "net_moment_μB_per_formula_unit": 0.0, "dimensions_of_bonding": 3, "is_polar": false, "nearest_neighbours_Å": {"Fe–Pd": 2.71, "Pd–Pd": 2.71, "Cr–Pd": 2.75}, "neighbours": {"Cr1 and Cr2": "12 Pd at 2.75 to 2.76 Å [cuboctahedron]", "Fe": "12 Pd (8 at 2.71 and 4 at 2.75 Å) [cuboctahedron]", "Pd1, Pd3 and Pd4": "4 Cr at 2.75 to 2.76 Å and 8 Pd at 2.75 to 2.76 Å [cuboctahedron]", "Pd2": "8 Pd at 2.71 Å and 4 Fe at 2.75 Å [cuboctahedron]", "Pd5": "2 Fe at 2.71 Å, 8 Pd (2 at 2.71, 4 at 2.75 and 2 at 2.76 Å) and 2 Cr at 2.76 Å [cuboctahedron]"}, "shortest_distances_of_other_pairs_Å": {"Cr–Fe": 3.85, "Cr–Cr": 3.89, "Fe–Fe": 3.89}, "lowest_mixture_of_other_formulas": [{"formula": "CrPd3", "space_group": "Pm-3m", "share_of_atoms": 0.75, "formation_energy_eV_per_atom": -0.161, "structure_is_from": "the Materials Project"}, {"formula": "Fe2Pd7", "space_group": "Fmmm", "share_of_atoms": 0.188, "formation_energy_eV_per_atom": -0.157, "structure_is_by_analogy": true}, {"formula": "FePd2", "space_group": "I4/mmm", "share_of_atoms": 0.062, "formation_energy_eV_per_atom": -0.161, "structure_is_from": "Alexandria"}], "energy_above_that_mixture_meV_per_atom": 7}, "notes_on_the_results": {"notes": ["The formation energy is relative to antiferromagnetic bcc Cr, ferromagnetic bcc Fe and fcc Pd (ferromagnetic in r²SCAN, unlike the real metal; the moments lower that metal by about 10 meV per Pd atom)."]}, "run_times": {"relaxation_and_ground_state": ["The learned potential PET-OMat, first guess at the structure, which DFT may not use (16 atoms): 12 s on 4 vCPUs (AMD EPYC).", "r²SCAN single point, 7 runs (16 atoms, spin-polarised): from 15 s (36 k-points) to 35 s (196 k-points, light settings) on 4 vCPUs (AMD EPYC), summing to 2.6 min.", "r²SCAN single point, 11 runs (spin-polarised): from 13 s (32 atoms, 100 k-points, light settings) to 80 s (32 atoms, 324 k-points) on 16 vCPUs, summing to 7.2 min.", "r²SCAN relaxation, 3 runs (spin-polarised): from 43 s (16 atoms, 196 k-points, 4 steps) to 78 s (32 atoms, 100 k-points, 5 steps) on 16 vCPUs, summing to 2.8 min.", "r²SCAN single point with band energies (32 atoms, 324 k-points, bands at 69 k-points, spin-polarised): 2.6 min on 16 vCPUs (Intel Xeon).", "Together these used 3.5 vCPU-hours."]}}